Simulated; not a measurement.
{"formula": "CaIrAl4", "space_group": "Pmma", "property": "electric field gradients and quadrupole couplings", "method": {"name": "r²SCAN", "program": "dft", "known_error": "These runs use's own PAW data, which differ from the ground state's."}, "notes": ["The gradients are for atoms at rest. Vzz is the tensor's principal value of largest size. A coupling is the size of eQVzz/h, for the isotope's tabulated quadrupole moment Q (Stone, IAEA, INDC(NDS)-0833, 2021). A site's number counts its element's sites in the structure's order.", "Spin–orbit coupling is left out, which can move the gradients at and beside Ir. In our tests it moved some heavy elements' by next to nothing, and Bi's in Bi₂Se₃ by over half."], "caution": "Some of these results are doubtful; see the notes after them.", "structure": {"cell": {"a": 7.913, "b": 4.061, "c": 6.953}, "sites": [["Ca", "2e", 0.25, 0, 0.3853], ["Ir", "2e", 0.25, 0, 0.8103], ["Al", "2a", 0, 0, 0], ["Al", "2f", 0.25, 0.5, 0.0473], ["Al", "4j", 0.0664, 0.5, 0.6987]], "relaxed_in": "r²SCAN", "starting_structure": "a calculated one from the Open Quantum Materials Database"}, "values": {"sites": {"Ca": {"Vzz_1e21_V_per_m2": -2.61, "asymmetry": 0.9, "isotope": "43Ca", "quadrupole_coupling_size_MHz": 2.58, "highest_NQR_line_MHz": 0.504}, "Ir": {"Vzz_1e21_V_per_m2": -6.72, "asymmetry": 0.58, "Vzz_axis": "along b", "isotope": "191Ir", "quadrupole_coupling_size_MHz": 133, "highest_NQR_line_MHz": 69.9}, "Al1": {"Vzz_1e21_V_per_m2": -6.73, "asymmetry": 0.19, "isotope": "27Al", "quadrupole_coupling_size_MHz": 23.8, "highest_NQR_line_MHz": 7.11}, "Al2": {"Vzz_1e21_V_per_m2": 1.46, "asymmetry": 0.61, "isotope": "27Al", "quadrupole_coupling_size_MHz": 5.17, "highest_NQR_line_MHz": 1.46}, "Al3": {"Vzz_1e21_V_per_m2": 1.97, "asymmetry": 0.47, "isotope": "27Al", "quadrupole_coupling_size_MHz": 6.99, "highest_NQR_line_MHz": 2.02}}}, "ground_state": {"method": "r²SCAN", "program": "dft", "energy_above_hull_meV_per_atom": 39, "magnetic_order": "none"}, "notes_on_the_results": {"notes": ["By Löwdin's projections in the DFT code, Ir's d orbitals hold 8.23 electrons, and dxy + dx²−y² − (dxz + dyz)/2 − dz² is +0.02, with z along the axis of Vzz. These counts move charge from anions to cations, so they compare only between sites with like neighbours, and to about 0.03 electron. A positive imbalance makes Vzz more positive, but uneven p orbitals, which aren't counted, often outweigh it.", "The gradient at Ir is less sure than the known error says.", "At Ca, Al1, Al2 and Al3, a coarser mesh of k-points may change the gradient by up to a quarter, or by 0.04 × 10²¹ V/m² where it is small.", "Where the asymmetry is near 1, Vzz's sign and axis say little."]}, "run_times": {"this_property": ["r²SCAN single point with electric field gradients (12 atoms, 840 k-points): 72 s on 4 vCPUs (Intel Xeon).", "r²SCAN single point with electric field gradients on a coarser k-mesh as a check (12 atoms, 400 k-points): 22 s on 4 vCPUs (Intel Xeon).", "r²SCAN single point (12 atoms, 400 k-points): 8 s on 16 vCPUs (AMD EPYC).", "Together these used 8.4 vCPU-minutes."]}}